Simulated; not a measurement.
{"formula": "Mo5Ge3", "space_group": "I4/mcm", "property": "dilute substitutional solute", "of": {"solute": "Si"}, "method": {"name": "r²SCAN supercell, relaxed in a fixed cell and corrected for its strain", "program": "dft", "known_error": "In pure non-magnetic metals, plain r²SCAN missed 22 measured heats of solution by 0.13 eV on average and up to 0.5, 32 changes of volume by 0.6 Å³ and up to 3.8, with transition metals' the worst, and 18 bindings with a vacancy by 0.07 eV and up to 0.2, and all three heats at saturation were 0.3 to 0.7 eV too high; no compound was checked."}, "notes": ["One atom of Si took the place of one of Ge or Mo in a supercell of 48 atoms that repeats every 9.8 Å, and the atoms were relaxed in the fixed cell. Each of four unlike sites was calculated.", "An element's sites are numbered in the order in which the structure lists them."], "values": {"replaces": "Ge", "site": ["Ge", "4a", 0, 0, 0.25], "heat_of_solution_from_its_element_eV": -0.92, "chemical_potential_of_the_replaced_atom_for_that_heat_from_its_element_eV": -0.14, "heat_of_solution_at_saturation_eV": -0.07, "change_of_volume_Å3_per_solute_atom": -2.7}, "structure": {"cell": {"a": 9.847, "c": 4.958}, "sites": [["Mo", "4b", 0, 0.5, 0.25], ["Mo", "16k", 0.0775, 0.23, 0], ["Ge", "4a", 0, 0, 0.25], ["Ge", "8h", 0.1678, 0.6678, 0]], "relaxed_in": "r²SCAN", "starting_structure": "a calculated one from the Materials Project"}, "ground_state": {"method": "r²SCAN", "program": "dft", "energy_above_hull_meV_per_atom": 47, "magnetic_order": "none"}, "notes_on_the_results": {"notes": ["Its heat of solution on Ge1 is −0.92 eV, counted from Si (space group Fd-3m), so dissolving it gives off heat. By these energies the host lies above a mixture of other phases, and so can't grow in equilibrium. The conditions that those would set stand in for its growth, with a chemical potential, counted from the element at 0 K, of −0.14 eV for Ge. The heat would be −0.85 eV on Ge2, 0.73 eV on Mo1 and 0.97 eV on Mo2. At saturation the heat on Ge1 is −0.07 eV, with chemical potentials, counted from the elements at 0 K, of −0.84 eV for Si and −0.14 eV for Ge, in equilibrium with solid Mo₃Ge from the Materials Project and solid Mo₁₂Ge₃Si (structure by analogy). That heat depends on how stable solid Mo₁₂Ge₃Si really is, for which only a predicted structure was used. With little or no cost even then, it may dissolve far beyond the dilute limit, or form a compound that isn't listed. The host lies 47 meV per atom above its competing phases of other formulas, and is taken as level with them for the chemical potentials, which is a convention: setting them by the host and some of those phases could move a heat by many times that much.", "With the Si on Ge1, relaxing moves the nearest atoms: 2 Ge by 0.03 Å inwards; 8 Mo by 0.03 Å inwards. The Si stays on the site, and as nearest neighbours has 2 Ge at 2.45 Å and 8 Mo at 2.66 Å. By the cell's stress and the host's bulk modulus, each atom of Si would shrink the crystal by 2.7 Å³, or 18% of a mean atom's volume. This state has no moments, and no run started with one on the solute.", "On Ge2 the Si would change the volume by −1.9 Å³, and has 10 Mo at 2.55 to 2.80 Å. On Mo1 it would change the volume by −1.1 Å³, and has 6 Mo at 2.41 to 2.84 Å and 4 Ge at 2.45 to 2.93 Å. On Mo2 it would change the volume by +1.3 Å³, and has 6 Ge at 2.44 to 3.01 Å and 5 Mo at 2.49 to 2.68 Å.", "No site between the atoms was calculated. Each cell was relaxed again after the Si had been pushed 0.3 Å off its place, so that no symmetry could hold it. That lowered the cell's energy by 0.06 eV for the lone Si on Mo1, and the results above are for that form. A lower form may still have been missed. Zero-point motion and the entropy of vibrations are left out."]}, "run_times": {"this_property": ["Choice of a supercell: 2 s on 16 vCPUs (AMD EPYC).", "r²SCAN single point (16 atoms, 600 k-points): 4.1 min on 4 vCPUs (Intel Xeon 6975P-C).", "r²SCAN single point, 12 runs: from 34 s (48 atoms, 3×3×3 k-mesh, spin-polarised) to 3.2 min (48 atoms, 200 k-points) on 16 vCPUs (AMD EPYC), summing to 15 min.", "r²SCAN relaxation in a fixed cell, 13 runs (48 atoms, 3×3×3 k-mesh): from 22 s (4 steps) to 81 s (6 steps) on 16 vCPUs (AMD EPYC), summing to 9.9 min.", "Together these used 7.0 vCPU-hours.", "Its runs, timed or not, include those on the perfect crystal, but not any shared ones behind its elements' energies and its competing phases."]}}